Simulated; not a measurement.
{"title": "H₂O breaking the last Si–N back bond of (*NH)SiF₃, on α-cristobalite SiO₂(101) with 4.9 single silanols per nm²", "sort": "cleavage of the last back bond", "process": "chemical etching, by neutral molecules or atoms in a vacuum, with no ions, light or solvent", "equation": "(*NH)SiF₃ + H₂O(g) → *NH₂ + SiF₃(OH)(g)", "notation": "A star marks an atom that is bound to the rest of the solid, a dot a dangling bond, and (g) one molecule or atom in the gas.", "surface": "α-cristobalite SiO₂(101) with 4.9 single silanols per nm². In place of one OH, a further Si atom with F, F and F was bound to the surface through NH.", "molecules": ["H₂O, water"], "series": [{"series": "A molecule breaks one of a surface atom's bonds (the proton's relay: none; the surface: α-cristobalite SiO₂(101) with 4.9 single silanols per nm²; the site: 1; the bond: to *NH (a back bond); the atom's end groups: F₃; the atom's bonds to the solid: 1; the added atom: Si through NH)", "what_changes": "the etchant", "here": "H₂O"}, {"series": "A molecule breaks one of a surface atom's bonds (the etchant: H₂O; the proton's relay: none; the surface: α-cristobalite SiO₂(101) with 4.9 single silanols per nm²; the site: 1; the bond: to *NH (a back bond); the atom's bonds to the solid: 1; the added atom: Si through NH)", "what_changes": "the atom's end groups", "here": "F₃"}], "method": {"slab": "The slab was cut from the bulk crystal, with two sheets of tetrahedra. Its lowest layers are held at the bulk's places, and their cut bonds are capped with H. Its top was annealed with the learned potential PET-MAD-S 1.6, and r²SCAN+rVV10 then chose among several forms. For this record DFT relaxed all but the 40 held atoms of the slab's 116 (Si₃₃NH₁₆O₆₃F₃), in a periodic cell of 12.86 by 12.86 Å at 99° (1.63 nm²) that is 27.5 Å high. The cell's sides and the held atoms' places were set beforehand, with our DFT code, another plane-wave PAW code.", "dft": "Plane-wave PAW DFT in VASP 6.6.1, with a cutoff of 500 eV, the Γ point alone, Gaussian smearing of 0.01 eV and a dipole correction. Each gas is one molecule in a box, at the same cutoff. The PAW datasets are VASP's F_GW_new, H_GW, N_GW_new, O_GW_new and Si, whose projectors are applied in real space on slabs. Structures were converged on r²SCAN+rVV10's own forces, to 0.03 eV/Å unless a doubt says otherwise, by our optimiser, in which a learned potential only chooses the next point. Each energy is then a single point from a fresh start, with its total moment held at a whole number. Where a closed shell on a slab had orbitals that polarise easily, or a narrow gap, a start with opposed moments was tried too, and a triplet if that won, if the gap was narrow or, in r²SCAN+rVV10, if one atom had filled and empty levels close together. A molecule with a small gap was tried at other total moments. Other methods began from r²SCAN+rVV10's moments, and on a slab kept an open shell's total. The lowest state is given, and that search can miss a lower one. The values in HSE06-D3(BJ), rev-vdW-DF2 and RPBE are such single points on r²SCAN+rVV10's structures, and not those methods' own minima or saddles. RPBE has no dispersion term, so can put a state that dispersion binds, as it does a large adsorbed molecule, far too high. Short launches in RPBE start each run, seed its spins, and print the charges of r²SCAN+rVV10's orbitals, which they then hold still. Their energies and forces, of which VASP can warn, aren't used. HSE06's exact exchange is on VASP's coarser grid (PRECFOCK = Fast), which by an estimate puts about 1% of such cases off by 0.02 to 0.05 eV, or over 10% of a small value.", "search": "Paths were searched with the potential PET-MAD (PET-MAD-S 1.6, learned from r²SCAN without spin), with D3(BJ) added. From 1 choice of reacting atoms it relaxed 201 poses with the bonds half made, tried to climb from 29 of them to saddles, and drove the bonds from 16 other starts, and found 41 paths, repeats included. 8 of the lowest paths were then tried in DFT. The record gives one that runs downhill from the gas if there is one, and otherwise the lowest, preferring those without side reactions. Each saddle has a negative curvature in DFT, and was followed down on both sides. A lower path, or another reaction altogether, may exist. Any barrier between the gas and the path's start wasn't searched for in DFT. Beside those counts, a second search from 35 new starts, with another learned potential, offered DFT two further paths. The lowest product was also sought by a second search, from new starts. DFT also relaxed 3 adsorbed forms that an earlier search had met on this surface, for this step or another. That gave the adsorbed complex.", "clusters": "A value “on a cluster” is the slab's in HSE06-D3(BJ), plus the named method's less HSE06-D3(BJ)'s on H6F3NOSi2, which is cut from each structure around the reacting atoms, with H on its 3 cut bonds. A gas is its own cluster. Those runs are PySCF's, all-electron and scalar-relativistic (X2C), with density fitting and no counterpoise correction. The functionals are in x2c-TZVPPall with added diffuse functions, and the VV10 and rVV10 terms are evaluated on densities that were converged without them. CCSD(T) is on restricted Hartree–Fock orbitals in x2c-TZVPPall, with a frozen core, and without the empty natural orbitals that MP2 and HSE06 hardly fill. MP2 adds those orbitals and the step to x2c-QZVPPall with diffuse functions, without extrapolating. Whatever the cluster leaves out, such as most of a molecule's binding by dispersion, stays the hybrid's. As a test of the cut, the change from r²SCAN+rVV10 to HSE06-D3(BJ) in the barrier differs by 0.06 eV between cluster and slab, or 4% of that value. In six steps of deposition, ωB97M-V's values on a cluster lay a mean 0.07 eV (6%) from its values on the whole slab in our DFT code, mostly binding more, and 0.19 eV (25%) for one adsorption.", "zero_point_terms": "They are harmonic, from the vibrations of 10 atoms at and around the reacting bonds, with all the others held. DFT's are from central differences of 0.03 Å, which soften the turning of an X–H, so that a free H₂'s or HF's reads up to about 200i cm⁻¹. "}, "known_errors": ["Where 17 saddles from the same search were set against experiments, mostly for small molecules on silicon and metals, r²SCAN+rVV10's energy from the gas was off by 0.38 eV on average (70% of their mean size), and too low in 16. Against seven measured activation energies of eliminations from silanes, halodisilanes and germanes in the gas, r²SCAN+rVV10 with zero-point terms was off by 0.18 eV on average (8%), and missed our mark on the changes between like reactions (0.28 eV off, or about 100% of their mean size). On those molecules ωB97M-V (7%) and CCSD(T) (5%) met our marks. The highest step of one atom's removal didn't predict the measured activation energies of eight whole etches of Si and SiO₂, and missed our mark. Three of those, all by halogens or their atoms, had a stage for which no path to a stable product was found, and the other five were off by 0.8 eV on average (about 80%). These checks, and any counts of repeated searches, are from calculations in our DFT code, another code. The quickest 26 of 28 steps that were searched afresh in both codes had the same sort of outcome, though in one a search found only a part of the path. Their r²SCAN+rVV10 barriers and other energies differed by a mean 0.018 eV (under 2%), and by at most 0.05 eV but for two reaction energies (0.13 and 0.28 eV), whose searches probably found different products. The other 2 weren't compared.", "In a random 44 steps with a whole barrier, a harder search from another seed moved that by a mean 0.04 eV (3%), and lowered no highest saddle by over 0.05 eV, but in two it found only a barrier 0.3 or 0.5 eV (5 or 48%) higher. Of eight with a partial or stray path, it lowered one by 1.05 eV (75% of those barriers' mean). Of 11 with no barrier, it gave a saddle in one. ", "Energies are electronic ones, extrapolated to no smearing, with no zero-point, thermal or entropy terms and no spin–orbit coupling. They hold for this slab and coverage, and the slab's size wasn't varied for this case."], "reacting_bonds": {"mechanism_searched": "The reacting Si atom gains OH, and the N atom from which it parts gains H.", "site_and_mechanism": "directly", "bonds_to_form": ["Si112–O117", "N111–H118"], "bonds_to_break": ["O117–H118", "Si112–N111"]}, "outcome": "Two saddles were found on the path.", "values": [{"quantity": "barrier", "definition": "The energy of saddle 1 less that of the adsorbed complex. It's the path's largest rise from a minimum to a later saddle. The path itself starts 0.24 eV above the latter, and no barrier between those two was calculated.", "eV": {"CCSD(T) on a cluster": 1.54, "HSE06-D3(BJ)": 1.39, "rev-vdW-DF2": 1.27, "RPBE": 1.29, "ωB97M-V on a cluster": 1.45}, "zero_point_term_to_add_eV": {"r²SCAN+rVV10": -0.09}}, {"quantity": "saddle's energy from the gas"}, {"quantity": "reverse barrier", "definition": "The energy of saddle 1 less that of the path's end. It's the largest such rise on the way back from the path's end.", "eV": {"r²SCAN+rVV10": 1.66, "CCSD(T) on a cluster": 1.83, "HSE06-D3(BJ)": 1.71, "rev-vdW-DF2": 1.62, "RPBE": 1.79, "ωB97M-V on a cluster": 1.73}, "agreement": "The slab's 3 methods with dispersion span 0.09 eV, or 5% of r²SCAN+rVV10's value.", "zero_point_term_to_add_eV": {"r²SCAN+rVV10": -0.08}}, {"quantity": "adsorption energy", "definition": "The energy of the adsorbed complex less that of the reactants apart. It's negative where the gas binds, before it reacts. Only places near the reacting sites were searched.", "eV": {"r²SCAN+rVV10": -0.68, "CCSD(T) on a cluster": -0.63, "HSE06-D3(BJ)": -0.66, "rev-vdW-DF2": -0.62, "RPBE": -0.3, "ωB97M-V on a cluster": -0.65}, "agreement": "The slab's 3 methods with dispersion agree on the sign, and span 0.06 eV, or 9% of r²SCAN+rVV10's value. RPBE, without dispersion, has the same sign as r²SCAN+rVV10.", "zero_point_term_to_add_eV": {"r²SCAN+rVV10": 0.11}}, {"quantity": "reaction energy", "definition": "The energy of the products apart less that of the reactants apart. It's negative where the step releases energy. The surface after was relaxed from this path's end, and may not be in its lowest form.", "eV": {"r²SCAN+rVV10": 0.01, "CCSD(T) on a cluster": 0.02, "HSE06-D3(BJ)": 0.05, "rev-vdW-DF2": 0.01, "RPBE": -0.33, "ωB97M-V on a cluster": 0.03}, "agreement": "The slab's 3 methods with dispersion agree on the sign, and span 0.04 eV.", "zero_point_term_to_add_eV": {"r²SCAN+rVV10": 0.04}}, {"quantity": "reaction energy to the lowest product found", "definition": "The same equation's energy, to the lowest product of a separate search over sites and conformers, which a learned potential proposed and DFT relaxed. No path to that product was calculated. This case's series take this value. Its route or site: directly. In it N111 is bonded to H118, H116 and Si81; H118 is bonded to N111.", "eV": {"r²SCAN+rVV10": -0.2, "HSE06-D3(BJ)": -0.12, "rev-vdW-DF2": -0.22, "RPBE": -0.41}, "agreement": "The slab's 3 methods with dispersion agree on the sign, and span 0.10 eV, or 50% of r²SCAN+rVV10's value. RPBE, without dispersion, has the same sign as r²SCAN+rVV10."}, {"quantity": "reaction energy before anything leaves", "definition": "The energy of the path's end less that of the reactants apart.", "eV": {"r²SCAN+rVV10": -1.02, "CCSD(T) on a cluster": -0.92, "HSE06-D3(BJ)": -0.97, "rev-vdW-DF2": -0.97, "RPBE": -0.81, "ωB97M-V on a cluster": -0.92}, "agreement": "The slab's 3 methods with dispersion agree on the sign, and span 0.05 eV, or 5% of r²SCAN+rVV10's value. RPBE, without dispersion, has the same sign as r²SCAN+rVV10.", "zero_point_term_to_add_eV": {"r²SCAN+rVV10": 0.1}}, {"quantity": "desorption energy of what leaves", "definition": "The energy of the products apart less that of the path's end. It includes the surface's relaxation afterwards, and no barrier to it was searched for. In r²SCAN+rVV10 its surface after the step lies 0.20 eV above the lowest product found, so a better way to the gas may need up to that much less.", "eV": {"r²SCAN+rVV10": 1.03, "CCSD(T) on a cluster": 0.95, "HSE06-D3(BJ)": 1.02, "rev-vdW-DF2": 0.98, "RPBE": 0.47, "ωB97M-V on a cluster": 0.95}, "agreement": "The slab's 3 methods with dispersion agree on the sign, and span 0.05 eV, or 5% of r²SCAN+rVV10's value. RPBE, without dispersion, has the same sign as r²SCAN+rVV10.", "zero_point_term_to_add_eV": {"r²SCAN+rVV10": -0.06}}], "states": {"about": "All of these are r²SCAN+rVV10's, unless a key names another method. An atom's number is its place in the cell, and a bonded neighbour is any atom within about 1.3 times the sum of the covalent radii, which at a saddle can be a mere contact. Energies count from the surface before the step, with any arriving gas far away. An imaginary wavenumber is from DFT's curvature along a direction that the optimiser's model gave, so its size is roughly a lower limit. Stiff vibrations are the harmonic ones above 1300 cm⁻¹, of the atoms around the reacting bonds alone. A slab's gap and edges are those of the whole thin slab at its k-points, surface states and underside included, so they aren't the material's own. Where a molecule has no bound empty level, its LUMO is a state of its box. The dipole is the whole cell's, and is positive where its positive end is on top. Bader's charges are from VASP's smooth valence density, in basins that critic2 found, and in tests lay up to 0.23 e from those of our DFT code (about 6% of Si's, and 10% of H's). ", "in_order": [{"state": "the surface before the step", "is": "a minimum", "lengths_Å": {"Si112–N111": 1.67}, "stiff_vibrations_per_cm": [3447], "bonded_neighbours_Å": {"N111": "H116 1.02, Si112 1.67, Si81 1.71", "Si112": "F115 1.57, F114 1.58, F113 1.58, N111 1.67"}, "bader_charges_e": {"N111": -2.02, "Si112": 3.23}, "gap_eV": {"r²SCAN+rVV10": 6.27, "HSE06-D3(BJ)": 7.24}, "band_edges_from_the_vacuum_eV": {"r²SCAN+rVV10": {"highest_filled": -7.88, "lowest_empty": -1.61}, "HSE06-D3(BJ)": {"highest_filled": -8.71, "lowest_empty": -1.47}}, "dipole_e_Å": -0.12, "angles_deg": {"Si112–N111–Si81": 131}}, {"state": "the arriving gas", "is": "a molecule of H₂O", "lengths_Å": {"O117–H118": 0.96}, "stiff_vibrations_per_cm": [1629, 3778, 3882], "bonded_neighbours_Å": {"O117": "H118 0.96, H119 0.96", "H118": "O117 0.96"}, "bader_charges_e": {"O117": -1.25, "H118": 0.62}, "homo_lumo_gap_eV": {"r²SCAN+rVV10": 7.19, "HSE06-D3(BJ)": 7.95}}, {"state": "the adsorbed complex", "is": "a minimum off the path, the lowest that was found with the gas whole, which may lie at another site", "energy_eV": -0.68, "lengths_Å": {"O117–H118": 0.98, "O117–H101": 1.74, "H118–O106": 1.74}, "stiff_vibrations_per_cm": [1643, 3350, 3408, 3831], "bonded_neighbours_Å": {"H101": "O97 0.98", "O106": "H109 0.97, Si83 1.64", "O117": "H119 0.96, H118 0.98", "H118": "O117 0.98"}, "bader_charges_e": {"H101": 0.72, "O106": -1.49, "O117": -1.32, "H118": 0.67, "sum over the atoms from the gas": 0.02}, "gap_eV": {"r²SCAN+rVV10": 6.22, "HSE06-D3(BJ)": 7.14}, "dipole_e_Å": 0.15}, {"state": "the path's start", "is": "a minimum", "energy_eV": -0.45, "lengths_Å": {"Si112–O117": 3.24, "N111–H118": 2.79, "O117–H118": 0.97, "Si112–N111": 1.68}}, {"state": "saddle 1", "is": "a saddle", "lengths_Å": {"Si112–O117": 2.0, "N111–H118": 1.29, "O117–H118": 1.24, "Si112–N111": 1.82}, "angles_deg": {"H118–O117–Si112": 73, "N111–Si112–O117": 75, "O117–H118–N111": 132, "Si112–N111–H118": 79}, "imaginary_wavenumber_per_cm": 1143, "stiff_vibrations_per_cm": [1514, 1778, 3471, 3773], "bonded_neighbours_Å": {"N111": "H116 1.02, H118 1.29, Si81 1.75, Si112 1.82", "Si112": "F115 1.59, F113 1.59, F114 1.61, N111 1.82, O117 2.00", "O117": "H119 0.97, H118 1.24, Si112 2.00", "H118": "O117 1.24, N111 1.29"}, "bader_charges_e": {"N111": -1.89, "Si112": 3.24, "O117": -1.35, "H118": 0.58}, "gap_eV": {"r²SCAN+rVV10": 6.54, "HSE06-D3(BJ)": 7.53}, "dipole_e_Å": -0.13}, {"state": "intermediate 1", "is": "a minimum", "energy_eV": -0.55, "lengths_Å": {"Si112–O117": 1.67, "N111–H118": 1.03, "O117–H118": 2.36, "Si112–N111": 2.12}}, {"state": "saddle 2", "is": "a saddle", "energy_eV": -0.49, "lengths_Å": {"Si112–O117": 1.63, "N111–H118": 1.02, "O117–H118": 2.65, "Si112–N111": 2.71}, "angles_deg": {"H118–O117–Si112": 88, "N111–Si112–O117": 77, "O117–H118–N111": 90, "Si112–N111–H118": 102}, "stiff_vibrations_per_cm": [1579, 3466, 3557, 3782], "bonded_neighbours_Å": {"N111": "H116 1.01, H118 1.02, Si81 1.71", "Si112": "F114 1.57, F115 1.57, F113 1.59, O117 1.63", "O117": "H119 0.96, Si112 1.63", "H118": "N111 1.02"}, "bader_charges_e": {"N111": -1.67, "Si112": 3.26, "O117": -1.44, "H118": 0.5}, "gap_eV": {"r²SCAN+rVV10": 6.0, "HSE06-D3(BJ)": 6.85}, "dipole_e_Å": 0.19}, {"state": "the path's end", "is": "a minimum", "energy_eV": -1.02, "lengths_Å": {"Si112–O117": 1.59, "N111–H118": 1.02, "O117–H118": 3.05, "Si112–N111": 3.72}, "stiff_vibrations_per_cm": [1573, 2612, 3463, 3552], "bonded_neighbours_Å": {"N111": "H116 1.01, H118 1.02, Si81 1.73", "Si112": "F113 1.56, F114 1.57, F115 1.59, O117 1.59", "O117": "H119 1.03, Si112 1.59", "H118": "N111 1.02"}, "bader_charges_e": {"N111": -1.66, "Si112": 3.26, "O117": -1.5, "H118": 0.5}, "gap_eV": {"r²SCAN+rVV10": 6.49, "HSE06-D3(BJ)": 7.44}, "dipole_e_Å": -0.09}, {"state": "the surface after the step", "is": "a minimum", "lengths_Å": {"N111–H118": 1.01}, "stiff_vibrations_per_cm": [1571, 3520, 3611], "bonded_neighbours_Å": {"N111": "H116 1.01, H118 1.01, Si81 1.69", "H118": "N111 1.01"}, "bader_charges_e": {"N111": -1.68, "H118": 0.48}, "gap_eV": {"r²SCAN+rVV10": 5.31, "HSE06-D3(BJ)": 6.16}, "band_edges_from_the_vacuum_eV": {"r²SCAN+rVV10": {"highest_filled": -6.65, "lowest_empty": -1.34}, "HSE06-D3(BJ)": {"highest_filled": -7.46, "lowest_empty": -1.3}}, "dipole_e_Å": 0.23}, {"state": "the leaving gas", "is": "a molecule of SiHOF₃", "lengths_Å": {"Si112–O117": 1.6}, "stiff_vibrations_per_cm": [3871], "bonded_neighbours_Å": {"Si112": "F113 1.56, F115 1.57, F114 1.57, O117 1.60", "O117": "H119 0.96, Si112 1.60"}, "bader_charges_e": {"Si112": 3.28, "O117": -1.44}, "homo_lumo_gap_eV": {"r²SCAN+rVV10": 8.53, "HSE06-D3(BJ)": 9.32}}]}, "structures": {"about": "Positions in Å of the reacting groups and the atoms that hold them, with the vacuum along +z. The minima and saddles are r²SCAN+rVV10's. The slab is periodic in its plane, so two bonded atoms may be printed a cell apart.", "the path's start": "Si81 5.10 12.18 12.77; N111 5.01 11.40 14.29; Si112 5.59 11.93 15.77; F113 4.59 11.58 16.95; F114 6.96 11.27 16.18; F115 5.80 13.49 15.76; H116 4.78 10.41 14.23; O117 2.59 13.12 15.47; H118 2.46 12.30 14.97; H119 2.60 12.87 16.39", "saddle 1": "Si81 5.08 12.26 12.77; N111 4.75 11.79 14.42; Si112 5.06 13.02 15.72; F113 4.71 12.64 17.23; F114 6.65 12.82 15.83; F115 5.05 14.54 15.26; H116 5.09 10.85 14.66; O117 3.08 13.03 15.44; H118 3.54 12.10 14.75; H119 2.63 12.69 16.22", "the path's end": "Si81 5.05 12.27 12.77; N111 4.75 11.74 14.39; Si112 4.36 14.92 16.28; F113 3.41 15.79 17.17; F114 5.44 14.23 17.19; F115 5.16 15.93 15.36; H116 5.57 11.43 14.91; O117 3.51 13.87 15.44; H118 4.04 11.02 14.47; H119 3.99 13.04 15.07"}, "run_times": ["relaxations with the learned potential PET-MAD and D3(BJ) (116 atoms): 132 s on 8 vCPUs (AMD EPYC).", "search for the step's paths with the learned potential PET-MAD and D3(BJ) (119 atoms): 7,139 s on 16 vCPUs (AMD EPYC).", "starts for a second search with the learned potential PET-MAD and D3(BJ) (119 atoms): 397 s on 8 vCPUs (AMD EPYC).", "searches for saddles and their ends with a learned potential, and not DFT (119 atoms): 115 s on one shared H100.", "single points on a second search's paths with the learned potential PET-MAD and D3(BJ) (119 atoms): 523 s on 4 vCPUs (AMD EPYC).", "search for the lowest product with the learned potential PET-MAD and D3(BJ) (119 atoms): 787 s on 16 vCPUs (AMD EPYC).", "first guesses at the step's saddles with the learned potential PET-MAD and D3(BJ) (119 atoms): 611 s on 16 vCPUs (AMD EPYC).", "relaxations with a learned potential, and not DFT (113 atoms): 34 s on one shared H100.", "checks of the proposed structures with the learned potential PET-MAD and D3(BJ) (119 atoms): 74 s on 8 vCPUs (AMD EPYC).", "single points of a molecule or a capped cluster in HSE06-D3(BJ), ωB97M-V, r²SCAN+rVV10, in a triple-zeta basis, in PySCF, 8 runs (3 to 13 atoms): 12 to 106 s each on 8 vCPUs (AMD EPYC, Intel Xeon).", "CCSD(T) of a molecule or a capped cluster in a triple-zeta basis, with MP2 in a quadruple-zeta one, in PySCF, 4 runs (3 to 10 atoms): 6 to 109 s each on 8 vCPUs (AMD EPYC, Intel Xeon).", "CCSD(T) of a molecule or a capped cluster in a triple-zeta basis, with MP2 in a quadruple-zeta one, in PySCF, 4 runs (13 atoms): 190 to 240 s each on 16 vCPUs (AMD EPYC)."]}